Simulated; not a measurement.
{"formula": "CuNbO3", "space_group": "P2_1/c", "property": "point defect", "of": {"defect": "F on O's site", "site": ["O", "4e", 0.247, 0.6215, 0.0056]}, "method": {"name": "r²SCAN supercell at one k-point, searched from several starting structures in PBEsol, relaxed in VASP, given its energies by single points in our DFT code, corrected for its size, and set against HSE06's band edges", "program": "VASP 6.6.1 for the supercells' structures, with our DFT code for their energies, our DFT code for the band edges and the permittivity, and pydefect 0.10.1 for the correction", "known_error": "Twenty donors' levels were 0.15 eV from measured ones on average, but the seven deeper than 0.1 eV were 0.4 off and the worst 1.4; formation energies were 0.5 eV off for Schottky and Frenkel pairs, nearly all in halides, and a like calculation of neutral oxygen vacancies was 0.8 eV off. All those tests but the oxygen vacancies' had VASP's energies for the supercells, and not our DFT code's. The cells weren't relaxed again in our DFT code, which would usually change the energies only slightly."}, "notes": ["Only the nearest neighbours are listed, so longer bonds may be left out.", "The remaining notes are on the crystal's structure and ground state.", "A real form can lie above another if it is made at high pressure or temperature. DFT can also misrank two forms, as r²SCAN puts rutile above anatase, and hcp Co above bcc.", "r²SCAN binds monovalent Cu in oxides too weakly against divalent Cu and the metal, by about 0.1 eV for each Cu atom in our test against measurement. So it makes Cu₂O unstable against CuO and Cu, though the real one is stable.", "r²SCAN puts Cu's and Ag's filled d levels too high, so such a compound's gap is typically 0.8 to 1.5 eV too narrow, and can close."], "caution": "Some of these results are doubtful; see the notes after them.", "structure": {"cell": {"a": 5.65, "b": 5.115, "c": 7.685, "beta": 95.35}, "sites": [["Cu", "4e", 0.2403, 0.2303, 0.0025], ["Nb", "4e", 0.2584, 0.732, 0.2815], ["O", "4e", 0.0527, 0.0646, 0.8079], ["O", "4e", 0.247, 0.6215, 0.0056], ["O", "4e", 0.437, 0.0549, 0.1917]], "relaxed_in": "r²SCAN", "starting_structure": "a measured one from the Crystallography Open Database"}, "values": {"host_band_gap_eV": 1.82, "stable_charges": [1, 0], "further_charges_may_be_stable": true, "transition_levels": [{"charges": "+1/0", "above_valence_band_eV": 1.81, "below_conduction_band_eV": 0.01, "kind": "shallow donor"}], "formation_energy_with_fermi_level_at_valence_band_top_eV": {"+1": -0.4, "0": 1.41}, "formation_energy_with_fermi_level_in_mid_gap_eV": 0.51, "growth_for_these_energies": {"favours_the_defect": "most", "chemical_potentials_from_elements_at_0_K_eV": {"F": -3.05, "O": -1.54}, "in_equilibrium_with": ["the phases into which the crystal would decompose, in its place", "elemental Cu", "solid CuO from the Materials Project", "solid Nb₂O₅ from the Materials Project", "solid NbO₂F from our own calculations"]}}, "ground_state": {"method": "r²SCAN", "program": "our DFT code", "energy_above_hull_meV_per_atom": 73, "magnetic_order": "none"}, "notes_on_the_results": {"notes": ["Charges from +1 to −1 were calculated, in a supercell of 80 atoms whose images lie 10.2 Å apart. There, at one mean-value k-point, away from Γ, VASP relaxed twelve defect structures with PBEsol, and then, with r²SCAN, the best at each charge that the defect held. A relaxation stops, often at its first step in the second functional, once it is predicted to gain under 4 meV more in the first or 8 meV in the second, and that gain is counted. One that runs out of steps may have up to 50 meV left. The size correction (after Kumagai and Oba) uses a static permittivity of 35 to 54 by axis. Of three sites it is on the one that is lowest at a charge of +1, by 0.11 and 0.15 eV in PBEsol. Its other charges were started only there, and on another site its levels may differ. Of the six sites that O has, only three were calculated.", "Aligned by the mean electrostatic potential, HSE06's valence-band top lies 0.89 eV below r²SCAN's, and its conduction-band bottom 0.12 eV above r²SCAN's, whose gap is 0.82 eV with the supercell's settings. Unless it is said below, a deep level stays put while those edges move, so its depth changes by that edge's shift.", "The formation energies and levels are from single points in our DFT code with r²SCAN, at the same k-point, on the structures that VASP relaxed: the perfect cell's and the defect's at a charge of +1. The elements' energies are our DFT code's too, as the chemical potentials are. The structures, the spins, the orbitals that decide which states count and the band masses are VASP's. So are r²SCAN's own gap and band edges above.", "The level (+1/0) is shallow: no deeper state of its electron was found by a search that began in PBEsol, and a hydrogen-like model with a calculated band mass of 1.3 free-electron masses binds it by under 0.01 eV.", "At a charge of +1, it has 2 Nb at 2.15 to 2.30 Å and 1 Cu at 2.20 Å, where O had 2 Nb at 1.89 to 2.19 Å and 1 Cu at 2.00 Å.", "These energies put the crystal 73 meV per atom above its competing phases of other formulas, so it is taken as level with them, which narrows the chemical potentials' range or fixes them.", "At a charge of −1 the extra electrons spread widely from each of the search's usual starting structures that settled in PBEsol, whose conduction band lies too low. So four distorted starting structures were relaxed again at a k-point where that band lies 0.22 eV higher. None gave a settled structure with those electrons localised in the gap. A DX centre isn't ruled out.", "F₂ and O₂ are taken as no richer than at 1000 K and 1 bar, and all else is at 0 K. With the Fermi level less than 0.40 eV above the valence-band top its energy is below zero, so it would form until it had pushed the Fermi level back. No growth is in equilibrium with so unstable a crystal. Its own atoms' chemical potentials are on average 0.07 eV higher than those that are used, and one element's may be many times that, which would shift the formation energies, but not the levels.", "The remaining notes are on the crystal's structure and ground state.", "The crystal's relaxation began in space group Pc with 20 atoms in the primitive cell, and ended within 0.03 Å of the higher symmetry of space group P2_1/c.", "Another structure of this formula, a measured one (COD 1530352) in space group C2/m, lies 41 meV per atom below the crystal."]}, "run_times": {"this_property": ["Our DFT code, r²SCAN single point (20 atoms, 48 k-points): 16 s on 4 vCPUs (Intel Xeon).", "Our DFT code, r²SCAN single point (20 atoms, 168 k-points): 8 s on 16 vCPUs (AMD EPYC).", "Our DFT code, HSE06 single point with band energies (20 atoms, 72 k-points, bands at 4 k-points): 2.9 min on 16 vCPUs (Intel Xeon).", "Our DFT code, r²SCAN single point with band energies (20 atoms, 80 k-points, bands at 4 k-points): 19 s on 4 vCPUs (Intel Xeon).", "Our DFT code, r²SCAN DFPT Γ-point phonons, permittivity and Born charges with their ground state (20 atoms, 96 k-points, further k-points of its own for the field's response): 1.9 min on 16 vCPUs (AMD EPYC).", "pydefect, finite-size charge corrections, 12 runs: 2 to 3 s each on 4 vCPUs, summing to 30 s.", "Our DFT code, r²SCAN single point, 2 runs (80 atoms, 1 k-point): 47 s (charged cell) and 52 s on 4 vCPUs (Intel Xeon).", "Its runs, timed or not, include those on the perfect crystal, and any on an element, but not those behind its hull of competing phases."]}}